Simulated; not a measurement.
{"formula": "Tl3ScF6", "space_group": "Fm-3m", "property": "lattice thermal conductivity", "of": {"temperature_K": 300}, "method": {"name": "harmonic phonons by finite displacements in r²SCAN", "program": "Our DFT code for the forces and phonopy 4.13 for the interpolation, with our own scripts for the force constants and sums", "known_error": "In our tests of r²SCAN, 11 of 136 crystals with a measured structure had an imaginary mode, and in 7 crystals whose lowest mode was at 20i to 73i cm⁻¹, VASP's lay within 9 cm⁻¹ of it."}, "notes": ["The vibrations are calculated without spin–orbit coupling, which can shift them with such heavy atoms.", "The remaining notes are on the crystal's structure and ground state.", "The gap of a halide in r²SCAN is typically 25 to 35% too narrow, by our tests.", "With spin–orbit coupling a gap in r²SCAN is usually too narrow, so it needn't be nearer the real one than the gap without."], "caution": "Some of these results are doubtful; see the notes after them.", "structure": {"cell": {"a": 9.208}, "sites": [["Tl", "4a", 0, 0, 0], ["Tl", "8c", 0.25, 0.25, 0.25], ["Sc", "4b", 0.5, 0.5, 0.5], ["F", "24e", 0.282, 0, 0]], "relaxed_in": "r²SCAN", "starting_structure": "a calculated one from the Materials Cloud three-dimensional crystals database, as copied in the data set Massive Atomic Diversity"}, "values": {"conductivity_W_per_m_K": null}, "ground_state": {"method": "r²SCAN", "program": "our DFT code", "energy_above_hull_meV_per_atom": 51, "magnetic_order": "none"}, "notes_on_the_results": {"notes": ["No conductivity was calculated, since the Boltzmann equation needs every phonon to be real.", "There are imaginary modes at 8 of the 8 wavevectors that were calculated. The lowest calculated mode is 102i cm⁻¹ at L. It has 98% of its kinetic energy on F. F moves furthest. So the crystal would distort at 0 K, unless zero-point motion prevents it. Heat can make such a structure stable, which harmonic phonons can't show.", "The remaining notes are on the crystal's structure and ground state.", "The crystal lies 51 meV per atom above another structure of this formula, one from our own calculations in space group C2/c."]}, "run_times": {"this_property": ["Our DFT code, r²SCAN single point, 13 runs: from 7 s (10 atoms, 4×4×4 k-mesh) to 36 s (20 atoms, 32 k-points) on 4 vCPUs (AMD EPYC), summing to 5.1 min.", "Our DFT code, r²SCAN single point, 27 runs (40 atoms, 16 k-points): 15 to 24 s each on 16 vCPUs (AMD EPYC), summing to 8.3 min.", "Our DFT code, r²SCAN DFPT permittivity and Born charges with their ground state (10 atoms, 4×4×4 k-mesh, further k-points of its own for the field's response): 17 s on 4 vCPUs (AMD EPYC).", "phonopy, phonon spectrum and thermal properties from given force constants (10 atoms): 3 s on 4 vCPUs (AMD EPYC).", "phonopy, phonon density of states from given force constants (10 atoms): 4 s on 4 vCPUs (AMD EPYC).", "Together these used 2.6 vCPU-hours."]}}